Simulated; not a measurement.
{"property": "capture of carriers at a defect's level", "host": "bixbyite In₂O₃", "formula": "In2O3", "space_group": "Ia-3", "defect": "F on a site of O next to Mg on a site of In", "symbol": "F_O–Mg_In", "level": "(+1/0)", "lies_on": "site 1 of In's 2 kinds (6 O at a mean 2.18 Å in the crystal)", "series": ["Capture at the levels of F_O–Mg_In in bixbyite In₂O₃", "Capture at the (+1/0) level of F_O in bixbyite In₂O₃, alone and with a neighbouring defect", "Capture at the (+1/0) level of Mg_In in bixbyite In₂O₃, alone and with a neighbouring defect"], "method": "Every value is calculated by DFT, and not measured, in our plane-wave PAW DFT code. Each is under its method's name: the screened hybrid HSE06; DD-r²SCAN, which is r²SCAN with a share of 1/ε∞ = 0.232 of unscreened exact exchange; the middle-range hybrid HISS; or plain r²SCAN, whose gap is too narrow. The cell has 160 sites, on r²SCAN's lattice, with one mean-value k-point and smooth cutoffs centred on 510 eV (HSE06 and HISS) and 570 eV (DD-r²SCAN and r²SCAN). Each charge's start came from a search of many sites, shapes and spins in r²SCAN and HSE06, on an earlier build. HSE06 relaxed those starts. To find two states that a downhill path joins, one charge's structure is then given the other charge and relaxed. Each method relaxed both states at those spins, and followed each along the line through the minima, with closed shells kept unpolarised. Lower electronic states were searched for at both minima's structures, and not at the other points. The points take a looser SCF tolerance than the default, which moved a test's energy by under 0.2 meV. Where the carrier leaves its orbital on the defect, the difference of the two curves is extended as a straight line. Levels have Kumagai and Oba's correction (Phys. Rev. B 89, 195205), and count from that method's own band edges. The ions beyond the cell are added, as a second vibration that a point charge displaces, to the relaxation energies, Huang–Rhys factors, light, barriers and cross-sections. Cross-sections follow Alkauskas, Yan and Van de Walle (Phys. Rev. B 90, 075202), on each method's anharmonic curves. All take HSE06's electron–phonon coupling with the bands within 26 meV of the edge, uncorrected for the cell's charge, and a point charge's Sommerfeld factor at HSE06's harmonic mean mass. That analysis is by our own code. There is no spin–orbit coupling, dispersion term, vibrational entropy or narrowing of the gap by vibrations.", "lab_check": {"result": "This kind missed most of the marks that were set before it was compared with measurements. Only its levels passed. The figures are HSE06's, mostly for Si, Ge and GaN, and no gate oxide or silicon nitride was checked.", "levels": "Passed in HSE06 and DD-r²SCAN, and missed in the other two. 55 of 57 were found, and missed by 0.13 eV on average (10% of the gap), and by up to 0.67. DD-r²SCAN's missed by 0.13, HISS's by 0.18 and r²SCAN's by 0.28. Differences within a host missed by 0.14 eV, which is 90% of their mean size, though those over 0.2 eV had the right sign in 93% of pairs. The only three in oxides (Ga₂O₃ and ZnO) were all about 0.4 eV too shallow (34 to 71% of their depth). HSE06's gaps of GaN and AlN are 8% too narrow, and the other hybrids' 5 to 16% too wide. Oxides' gaps may be further off.", "relaxation_energies": "Missed. 20 were too large by 0.17 eV on average (53% of the measured mean), as an offset and not a factor, and the other hybrids' were larger still. In GaN about 0.07 eV of that comes from how the measured ones are defined. Changes within a host were good to 28%, and those over 0.1 eV had the right sign in 96% of pairs. Ten phonon energies were 37% too low, largely as they leave out the ions beyond the cell.", "light": "Missed. All 16 energies were too low, by 0.45 eV on average (17%; DD-r²SCAN's missed by 12% and HISS's by 11%) and by up to 1.3 in ZnO, though changes over 0.2 eV within a host all had the right sign. Ten widths in GaN were within 11% on average, but their order was unreliable.", "cross_sections": "Missed badly. 30 of 44 got a value. The 16 that release under three times their relaxation energy were off by a median factor of 10, and by up to 10⁵. The other 14 were off by a median factor of about 6,000, and by up to 10¹⁰ or more, nearly all too low, as were all 7 at attractive centres.", "barriers": "Missed. The cross-sections' own had a value for only 11, which missed by 0.02 eV on average, or as much as their size. Of the 16 classical barriers on the curves, 8 were under 0.1 eV, and the rest were 0.12 to 2.3 eV. So a high barrier or a small cross-section here doesn't show that the real capture is slow."}, "known_error": "A random sample, of 69 levels of 25 defects, was repeated in HSE06 in a cell about twice as large, at one k-point. In gaps over 2 eV the levels moved by 0.3% of the gap on average, the relaxation energies by 1.5% of their mean and the barriers by 5% of theirs. In narrower gaps those were 1.3%, 7% and 27%, the last mostly in a few cases. Cross-sections typically moved under twofold, but at worst by over 10⁵ (in Ge). By the later, fuller set of those repeats, about one in nine distances between the minima, and one in seven Huang–Rhys factors, moved by 10% or more. Searching 26 crossings in all coordinates changed their barriers by about 20% of their mean, and lowered 5 by over 0.1 eV. In a small cell, VASP's HSE06 repeated 172 sums of the two relaxation energies to 0.3% of their mean in the wider gaps, and to 0.5% in the narrower. In one more it ended in another electronic state, and was 55% higher. A barrier that rests on an extended curve is rough. Searching 61 defects again, with three times the random moves, found a lower state at 7 of their 183 stable charges (4%).", "definitions": "Q is the mass-weighted distance along the straight line from the higher charge's minimum (x = 0) to the lower's (x = 1). A charge's relaxation energy is its energy at the other's structure above its own minimum. Its phonon energy is from the cell's curvature along Q about that minimum, and its Huang–Rhys factor counts the phonons in its relaxation. A barrier on the curves is the least classical energy at which the two states meet, with the carrier at its band's edge. Tunnelling or a crossing off the line can make a real activation energy far lower, and a repulsive centre's field adds to it. Marcus's is (released − λ)²/4λ, for the mean relaxation energy λ, where the two are within twofold. A capture is inverted if it releases more than the final charge's relaxation energy. Light's energies are vertical ones, between the level and that band's edge. They're given where they lie in the gap and both charges keep the carrier on the defect, and don't show that it glows. A width is at half height, for a Gaussian. It takes one vibration along the line for all those in the cell, and so is narrower than they would give wherever soft and stiff ones both take part. A cross-section is for direct capture by many phonons alone, into one final structure, and is the coefficient over √(3kT/m), with the density-of-states mass. It leaves out capture through excited or hydrogen-like states, other vibrations, Auger capture and light, so a real one can be far larger. The carrier is taken to be in its band, though many oxides trap holes by themselves. A host's atom between the sites, with an empty site beside it, has sometimes just swung aside by about 1 Å, with its bonds whole. A small v is a vacancy.", "notes_with_values_in_HSE06_unless_they_name_another_method": ["In this host HSE06 traps a hole with no defect, about 0.12 eV from its band's edge. So a defect binds one only by as much as its level is deeper than that.", "Some of these results are doubtful; see the notes after them."], "band_gap_eV": {"HSE06": 2.6, "DD-r²SCAN": 3.52, "HISS": 3.55, "r²SCAN": 1.67}, "level_above_valence_band_eV": {"HSE06": 0.37, "DD-r²SCAN": 0.91, "HISS": 0.87}, "distance_between_the_minima_u½Å": {"HSE06": 2.97, "DD-r²SCAN": 3.19, "HISS": 3.36}, "longest_move_of_an_atom_Å": {"HSE06": 0.24, "DD-r²SCAN": 0.25, "HISS": 0.27}, "part_of_each_relaxation_energy_from_ions_beyond_the_cell_eV": 0.22, "states": [{"charge": 1, "net_spin_μB": 1, "structure_in_HSE06": "One F lies on a 4-fold site of O, with 1 Mg at 2.15 Å, 3 In at 2.23 to 2.41 Å and 5 O at 2.72 to 2.85 Å. One Mg lies on a 6-fold site of In, with 5 O at 2.06 to 2.22 Å and 1 F at 2.15 Å. Those two atoms are 2.15 Å apart.", "relaxation_is_a_rough_one_from_an_extended_curve_in": "HSE06, DD-r²SCAN and HISS", "relaxation_energy_eV": {"HSE06": 0.72, "DD-r²SCAN": 0.99, "HISS": 1.2}, "phonon_energy_meV": {"HSE06": 25, "DD-r²SCAN": 27, "HISS": 28}, "Huang_Rhys_factor": {"HSE06": 23.0, "DD-r²SCAN": 32.0, "HISS": 38.0}}, {"charge": 0, "net_spin_μB": 0, "structure_in_HSE06": "One F lies on a 4-fold site of O, with 1 Mg at 2.19 Å, 3 In at 2.23 to 2.41 Å and 5 O at 2.73 to 2.84 Å. One Mg lies on a 6-fold site of In, with 5 O at 2.07 to 2.16 Å and 1 F at 2.19 Å. Those two atoms are 2.19 Å apart.", "relaxation_energy_eV": {"HSE06": 1.25, "DD-r²SCAN": 1.38, "HISS": 1.5}, "phonon_energy_meV": {"HSE06": 34, "DD-r²SCAN": 35, "HISS": 35}, "Huang_Rhys_factor": {"HSE06": 33.0, "DD-r²SCAN": 37.0, "HISS": 40.0}}], "electron_capture": {"reaction": "F_O–Mg_In(+1) + e⁻ → F_O–Mg_In(0)", "centre": "attractive", "energy_released_eV": {"HSE06": 2.24, "DD-r²SCAN": 2.61, "HISS": 2.68}, "Marcus's_barrier_eV": {"HSE06": 0.4, "DD-r²SCAN": 0.43, "HISS": 0.33}, "emitted_light_eV": {"HSE06": 0.99, "DD-r²SCAN": 1.23, "HISS": 1.18}, "its_width_at_0_K_eV": {"HSE06": 0.52, "DD-r²SCAN": 0.53, "HISS": 0.54}, "doubts_on_the_cross_section": "An attractive centre often captures much faster through its hydrogen-like states.", "direct_multiphonon_cross_section_at_300_K_cm²": {"HSE06": 1.9e-17, "DD-r²SCAN": 1.7e-18, "HISS": 3e-18}, "its_range_among_the_hybrids_in_decades": 1.0, "in_HSE06": {"coupling_eV_per_u½Å": 0.019, "coupling_taken_at": "F_O–Mg_In(+1)", "Sommerfeld_factor_at_300_K": 7.3, "coefficient_at_300_K_cm³_per_s": 4.8e-10, "cross_section_cm²": {"150 K": 4.6e-18, "450 K": 4.7e-17}, "its_activation_energy_near_300_K_eV": 0.06}}, "hole_capture": {"reaction": "F_O–Mg_In(0) + h⁺ → F_O–Mg_In(+1)", "centre": "neutral", "energy_released_eV": {"HSE06": 0.37, "DD-r²SCAN": 0.91, "HISS": 0.87}, "barrier_rests_on_an_extended_curve_in": "HSE06, DD-r²SCAN and HISS", "barrier_on_the_curves_eV": {"HSE06": 0.06, "DD-r²SCAN": 0.0, "HISS": 0.03}, "Marcus's_barrier_eV": {"HSE06": 0.1, "DD-r²SCAN": 0.02, "HISS": 0.04}, "absorbed_light_that_frees_the_carrier_eV": {"HSE06": 1.61, "DD-r²SCAN": 2.29, "HISS": 2.36}, "direct_multiphonon_cross_section_at_300_K_cm²": {"HSE06": 7.2e-16, "DD-r²SCAN": 6.6e-15, "HISS": 2.3e-15}, "its_range_among_the_hybrids_in_decades": 1.0, "in_HSE06": {"coupling_eV_per_u½Å": 0.01, "coupling_taken_at": "F_O–Mg_In(+1)", "Sommerfeld_factor_at_300_K": 1.0, "coefficient_at_300_K_cm³_per_s": 3.8e-09, "cross_section_cm²": {"150 K": 5.2e-16, "450 K": 8.7e-16}, "its_activation_energy_near_300_K_eV": 0.01}}, "agreement_between_methods": {"the_level_lies": {"in the gap's lower half": "HSE06, DD-r²SCAN and HISS"}, "the_lower_barrier_on_the_curves_is": {"the hole's": "HSE06, DD-r²SCAN and HISS"}, "the_electron's_capture_is": {"inverted": "HSE06, DD-r²SCAN and HISS"}, "the_hole's_capture_is": {"not inverted": "HSE06, DD-r²SCAN and HISS"}, "range_of_λ_among_the_hybrids_as_percent_of_its_mean": 31}, "atoms_in_HSE06": {"orbital_that_takes_the_carrier": "By Löwdin's projections at x = 0.5 and one k-point, which can make like atoms differ, it has 57% on O5 (mostly p), 8% on O7 (mostly p) and 7% on O1 (mostly p), and 4% on the half of the atoms that is furthest from the defect.", "bonds_and_near_distances_that_change_most_Å_from_+1_to_0": ["O5–In4 2.570 → 2.202", "In5–O5 2.289 → 2.174", "O2–Mg1 2.075 → 2.161", "In6–O5 2.191 → 2.115", "O8–In4 2.084 → 2.157", "In7–O7 2.297 → 2.225"], "columns": "atom | place at x = 0, in Å from the defect's middle | move to x = 1, in Å | moments at x = 0 and 1, in μB | Bader charges likewise", "nearest_atoms": ["F1 | 0.39 -0.72 -0.69 | -0.01 -0.01 -0.01 | 0.00 0.00 | -0.85 -0.85", "Mg1 | -0.39 0.72 0.69 | -0.08 0.04 -0.04 | 0.01 0.00 | 1.76 1.76", "O1 | -1.42 2.10 1.82 | 0.02 0.00 0.10 | 0.04 0.00 | -1.35 -1.38", "O2 | 0.93 -0.27 1.94 | -0.01 0.01 -0.01 | 0.00 0.00 | -1.37 -1.36", "O3 | -1.82 -0.63 1.51 | -0.01 0.00 0.01 | 0.00 0.00 | -1.36 -1.37", "O4 | 0.96 1.99 -0.40 | 0.00 -0.01 0.01 | 0.00 0.00 | -1.36 -1.36", "O5 | -1.66 1.49 -0.97 | -0.12 0.15 0.14 | 0.76 0.00 | -0.88 -1.37", "In1 | -0.48 -1.90 -2.38 | -0.01 0.00 -0.01 | 0.00 0.00 | 1.99 1.99", "In2 | 2.18 -1.52 0.68 | -0.01 0.01 0.00 | 0.00 0.00 | 1.98 1.97", "In3 | 1.80 0.78 -1.96 | -0.02 0.01 0.00 | 0.00 0.00 | 1.97 1.97", "O6 | 0.97 -0.65 -3.40 | 0.01 0.00 -0.01 | 0.00 0.00 | -1.30 -1.31", "O7 | -1.77 -0.25 -3.03 | -0.01 -0.04 -0.06 | 0.08 0.00 | -1.28 -1.31", "In4 | -3.02 2.93 0.67 | 0.06 -0.08 -0.09 | 0.01 0.00 | 1.95 1.97", "In5 | -0.37 3.26 -1.63 | -0.10 -0.07 0.04 | 0.00 0.00 | 1.97 1.97", "In6 | -3.41 0.66 -1.99 | 0.10 0.04 0.05 | 0.00 0.00 | 1.98 1.97", "In7 | -3.00 -1.50 -4.52 | 0.00 0.00 0.01 | 0.00 0.00 | 1.97 1.97", "O8 | -4.12 4.45 1.57 | 0.02 -0.04 -0.03 | 0.00 0.00 | -1.32 -1.31"]}, "curves_in_HSE06": {"columns": "x | Q in u½Å | the cell's energy in eV above its own minimum, of F_O–Mg_In(+1) | of F_O–Mg_In(0). Brackets mark a point that the curve leaves out, as one charge's electrons are changing their state there or before it, and a dash one that wasn't obtained.", "points": ["-1.85 | -5.49 | 2.600 | (6.366)", "-1.36 | -4.05 | 1.402 | (4.798)", "-0.90 | -2.69 | 0.608 | 3.301", "-0.47 | -1.40 | 0.161 | 2.076", "0.00 | 0.00 | 0.000 | 1.023", "0.25 | 0.74 | 0.040 | 0.599", "0.50 | 1.49 | 0.149 | 0.278", "0.75 | 2.23 | 0.290 | 0.073", "1.00 | 2.97 | (0.393) | 0.000", "1.35 | 4.01 | (0.571) | 0.167", "1.65 | 4.91 | (1.032) | 0.637", "1.93 | 5.74 | – | 1.446", "2.20 | 6.52 | – | 2.659"]}, "host_crystal": {"primitive_cell_Å": ["5.0785 5.0785 5.0785", "5.0785 -5.0785 -5.0785", "-5.0785 5.0785 -5.0785"], "supercell_matrix": [[-1, 1, 0], [-1, -1, -2], [-1, -2, -1]], "nearest_image_Å": 14.4, "means_over_directions_in_r²SCAN": {"optical_permittivity": 4.31, "static_permittivity": 10.5, "mean_longitudinal_optical_phonon_meV": 70}, "masses_of_one_band_and_valley_in_HSE06": {"electron": {"density_of_states": 0.22, "harmonic_mean": 0.22}, "hole": {"density_of_states": 5.0, "harmonic_mean": 4.4}}}, "notes_on_the_results": {"notes_with_values_in_HSE06_unless_they_name_another_method": ["In r²SCAN a carrier spread over the cell on relaxing, so there are no values.", "With no defect, this host traps two holes in HSE06 as an O–O bond, and this level is little deeper than that, if at all. "]}, "run_times": ["HSE06 relaxation and search for lower electronic states in our DFT code, 3 runs (160 atoms): 21 to 36 s each on one H100.", "HSE06 in our DFT code: both charges' relaxations, the points of both curves, and the searches for lower electronic states (160 atoms): 232 s on one H100.", "HSE06 relaxation of the perfect supercell, and band edges in the primitive cell, in our DFT code (160 atoms): 18 s on one H200.", "HSE06 electron–phonon couplings with the band edges in our DFT code (160 atoms): 260 s on one H100.", "DD-r²SCAN in our DFT code: both charges' relaxations, the points of both curves, and the searches for lower electronic states (160 atoms): 434 s on one H100.", "DD-r²SCAN relaxation of the perfect supercell, and band edges in the primitive cell, in our DFT code (160 atoms): 16 s on one H100.", "HISS in our DFT code: both charges' relaxations, the points of both curves, and the searches for lower electronic states (160 atoms): 358 s on one H100.", "HISS relaxation of the perfect supercell, and band edges in the primitive cell, in our DFT code (160 atoms): 38 s on one H200.", "r²SCAN in our DFT code: both charges' relaxations, the points of both curves, and the searches for lower electronic states (160 atoms): 1,017 s on 32 vCPUs (AMD EPYC 9755).", "r²SCAN relaxation of the perfect supercell, and band edges in the primitive cell, in our DFT code (160 atoms): 84 s on 32 vCPUs (Intel Xeon)."]}